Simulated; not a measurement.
{"formula": "FeZr4Se8", "space_group": "C2/m", "property": "magnetic ground state among collinear orders", "method": {"name": "r²SCAN", "program": "dft", "known_error": "On metals of V to Ni other than oxides and halides in our tests, it told rightly whether a magnet has a net moment or is an antiferromagnet in 82 of 96, made strong magnets' net moments 14% too large on average, and gave moments to 13 of 22 that have no magnetic order. Its competing phases and elements may have used any of our builds. Put on one zero, their energies agreed within 0.13 meV per atom in nine of ten, but about one magnetic run in fifty ended in another state."}, "notes": ["The moments are spins alone, and a site's is that within a sphere whose radius is about 0.4 of its atom's shortest bond.", "A label such as Zr2 counts that element's sites, in the structure's order.", "Plain r²SCAN's moments in the antiferromagnetic metals that we tested were about right where the measured ones are large, but 1 to 2 μB too high where those are about 2 μB or less. Plain r²SCAN also gives moments, small or large, to many metals that have no magnetic order.", "Without a U, r²SCAN can turn an insulating sulfide or selenide with moments into a metal, as r²SCAN did GaV₄S₈ in our tests, though most such metals had no gap in HSE06 either.", "r²SCAN puts the magnetic metals Cr, Fe and Co too low in energy beside many of their compounds, so this crystal's energy above the hull may be too high."], "caution": "Some of these results are doubtful; see the notes after them.", "values": {"magnetic_order": "antiferromagnetic", "kind_of_order_is_decided_in_this_method": true, "net_moment_μB_per_formula_unit": 0.0, "site_moments_μB": {"Fe": [3.11, -3.11], "Zr2": [0.06, -0.06]}, "list_of_orders": [{"order": "the ground state's order (spins opposed in none of the Fe–Fe pairs at 7.25 Å and all at 7.55 Å)", "energy_meV_per_magnetic_atom": -8.3}, {"order": "spins opposed in all of the Fe–Fe pairs at 7.25 Å and none at 7.55 Å", "energy_meV_per_magnetic_atom": -7.8}, {"order": "spins opposed in half of the Fe–Fe pairs at 7.25 Å and half at 7.55 Å", "energy_meV_per_magnetic_atom": -4.6}, {"order": "parallel spins", "energy_meV_per_magnetic_atom": 0}]}, "structure": {"cell": {"a": 12.37, "b": 7.557, "c": 9.014, "beta": 133.55}, "sites": [["Fe", "2a", 0, 0, 0], ["Zr", "4h", 0, 0.2429, 0.5], ["Zr", "4i", 0.2467, 0, 0.9947], ["Se", "4i", 0.2133, 0, 0.6673], ["Se", "4i", 0.2886, 0, 0.3322], ["Se", "8j", 0.0347, 0.2502, 0.8316]], "relaxed_in": "r²SCAN", "starting_structure": "a calculated one from the Materials Project"}, "ground_state": {"method": "r²SCAN", "program": "dft", "energy_above_hull_meV_per_atom": 49}, "notes_on_the_results": {"notes": ["By their coarse meshes of k-points, the list's energies can be several meV off.", "Spins are parallel out to 7.25 Å, and opposed in 2/3 of the Fe–Fe pairs at 7.55 Å and in all at 8.98 Å. The spins form alternating (001) layers, 6.5 Å apart. With its spins parallel, the net moment is 3.00 μB per formula unit, which counts the spin outside the spheres too.", "This is the lowest state found from six collinear starts. The list's distances and energies, per Fe, are from rougher runs with fewer k-points, on the structure relaxed from parallel spins. With the full k-points, and relaxed only where that promised a gain, this state lies 11.4 meV per Fe below parallel spins. Relaxing this order promised next to no gain, so its structure is the one to which the parallel start relaxed. The list leaves out further states, from +6.7 up."]}}